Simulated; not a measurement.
{"formula": "MnPa2SeS4", "space_group": "C2/m", "property": "magnetic ground state among collinear orders", "method": {"name": "r²SCAN", "program": "dft", "known_error": "On compounds of Ce, Yb and the actinides in our tests, it told rightly whether a magnet has a net moment or is an antiferromagnet in 29 of 41, and gave moments to 30 of 43 that have no magnetic order. Its competing phases and elements may have used any of our builds. Put on one zero, their energies agreed within 0.13 meV per atom in nine of ten, but about one magnetic run in fifty ended in another state."}, "notes": ["The moments are spins alone, and a site's is that within a sphere whose radius is about 0.4 of its atom's shortest bond.", "A label such as S2 counts that element's sites, in the structure's order.", "The values with spin–orbit coupling rest on a further run, with no atom moved and the spins started along c. All the others leave it out.", "Few compounds of Pa have been made, so a missing competing phase is likelier than usual.", "A partly filled 5f shell has several states in r²SCAN, and a calculation can end in one that is up to 0.1 eV per atom above the lowest, with another gap and another ranking of the magnetic orders.", "The moments on protactinium are the spins alone, without the orbital moment, which opposes the spin and is usually as large or larger. The real moments on protactinium, and their order, may be quite different, or they may vanish.", "Plain r²SCAN's moments in the antiferromagnetic metals that we tested were about right where the measured ones are large, but 1 to 2 μB too high where those are about 2 μB or less. Plain r²SCAN also gives moments, small or large, to many metals that have no magnetic order.", "r²SCAN puts the filled 5f levels of protactinium too high and the empty ones too low, which can close a gap."], "caution": "Some of these results are doubtful; see the notes after them.", "structure": {"cell": {"a": 12.249, "b": 3.787, "c": 7.877, "beta": 112.26}, "sites": [["Mn", "2a", 0, 0, 0], ["Pa", "4i", 0.1798, 0, 0.7044], ["Se", "2d", 0, 0.5, 0.5], ["S", "4i", 0.1652, 0, 0.3174], ["S", "4i", 0.3711, 0, 0.0596]], "relaxed_in": "r²SCAN", "starting_structure": "a calculated one from the Alexandria database"}, "values": {"magnetic_order": "antiferromagnetic", "kind_of_order_is_decided_in_this_method": true, "net_moment_μB_per_formula_unit": 0.0, "site_moments_μB": {"Mn": [4.29, -4.29], "Pa": [0.66, -0.66], "S2": [0.06, -0.06]}, "with_spin_orbit": {"sizes_of_spin_moments_μB": {"Mn": 4.29, "Pa": 0.59}}, "without_it_on_the_same_k_points": {"sizes_of_spin_moments_μB": {"Mn": 4.29, "Pa": 0.66}}, "list_of_orders": [{"order": "the ground state's order (spins opposed in all of the Mn–Pa pairs at 3.78 Å, all at 4.19 Å, all of the Pa–Pa pairs at 4.36 Å, none of the Mn–Pa pairs at 5.13 Å, all at 5.35 Å and all of the Pa–Pa pairs at 5.78 Å)", "energy_meV_per_magnetic_atom": -19.1}, {"order": "spins opposed in all of the Mn–Pa pairs at 3.78 Å, none at 4.19 Å, all of the Pa–Pa pairs at 4.36 Å, none of the Mn–Pa pairs at 5.13 Å, all at 5.35 Å and all of the Pa–Pa pairs at 5.78 Å", "energy_meV_per_magnetic_atom": -17.9}, {"order": "spins opposed in none of the Mn–Pa pairs at 3.78 Å, all at 4.19 Å, all of the Pa–Pa pairs at 4.36 Å, all of the Mn–Pa pairs at 5.13 Å, none at 5.35 Å and all of the Pa–Pa pairs at 5.78 Å", "energy_meV_per_magnetic_atom": -10.6}, {"order": "Mn opposed to Pa (spins opposed in all of the Mn–Pa pairs at 3.78 Å, all at 4.19 Å, none of the Pa–Pa pairs at 4.36 Å, all of the Mn–Pa pairs at 5.13 Å, all at 5.35 Å and none of the Pa–Pa pairs at 5.78 Å)", "energy_meV_per_magnetic_atom": -10.0}, {"order": "parallel spins", "energy_meV_per_magnetic_atom": 0}]}, "ground_state": {"method": "r²SCAN", "program": "dft", "energy_above_hull_meV_per_atom": 37}, "notes_on_the_results": {"notes": ["By their coarse meshes of k-points, the list's energies can be several meV off.", "Spins are opposed in all of the Mn–Pa pairs at 3.76 Å and in none of the Mn–Mn pairs at 3.79 Å. The spins form alternating (001) layers, 2.1 to 3.0 Å apart. The pairs that Se or S bridges at over 140° are Mn–S–Pa at 5.34 Å (152°), all opposed; and Pa–Se–Pa at 5.78 Å (180°), all opposed.", "This is the lowest state found from 12 collinear starts. The list's distances and energies, per Mn or Pa atom, are from rougher runs with fewer k-points, on the structure relaxed from parallel spins. With the two compared states relaxed and with the full k-points, this state lies 19.0 meV per Mn or Pa atom below parallel spins. The list leaves out further states, from −9.4 up.", "The ground state's bands, in r²SCAN, touch or overlap only slightly, and that functional can close a real gap.", "Spin–orbit coupling takes the ground state's density of states at the Fermi level from 0.09 to 0.14 per eV per atom."]}}